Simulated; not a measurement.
{"title": "A matched pair for the selective deposition of Mo: MoCl₅, with BuSH as the inhibitor, on Ru(10-10) and on SiO₂", "precursor": "MoCl₅ [molybdenum pentachloride]", "inhibitor": "BuSH [butanethiol]", "series": ["Selective deposition: MoCl₅ [molybdenum pentachloride], after BuSH [butanethiol], on two surfaces. The first is each member in turn, and the second is amorphous SiO₂ with 4.1 OH per nm²"], "method": "Plane-wave PAW DFT, on periodic slabs. Learned potentials quenched any glass and proposed the poses and paths, and r²SCAN+rVV10 refined the lowest, so it gives the structures, bond lengths and charges. The other functionals' energies are single points on those structures, with hybrids only where the slab has a gap. A lower pose or path may exist, and only a few sorts of first reaction were searched. On a layer those were up to three sorts at what is left of the surface, and one attack on the inhibitor.", "known_errors": "Such calculations failed our test of whether they predict a measured selectivity. A kinetic rule, which we fixed beforehand, turned their energies into a call of growth on one surface, on the other, or with no selectivity. It was right for 22 of 50 published cases (44%), where always saying “no selectivity” is right for 25. Of the 25 selective cases it got 6 and had 3 backwards, and it called 9 of the other 25 selective. Where all the functionals agreed it was right for 19 of 38. On 24 further cases it got 11, as does that same guess. This tests the slabs, the energies and that rule together, and says nothing of any one energy's accuracy. The simpler comparisons of rates that are given here weren't tested themselves, and neither they nor the methods' agreement should be read as a forecast of whether or where a film grows. Each surface is one small, ideal patch, which is taken to stay as it is. A rate is that of the most reactive site that was found, however scarce, so a face with few such sites can seem as reactive as one with many. Steps, grain boundaries, dirt, later reactions, the precursor's decomposition in the gas and the growth of nuclei are left out, so a ratio of first steps' rates isn't a film's selectivity. This method's transition states missed our check against measurements: r²SCAN+rVV10 put 18 of 19, mostly of small molecules on silicon and metals, lower against the gas than experiments do, and was off by 0.38 eV on average (76% of their mean size, or 3.7 decades in a rate at 250 °C), and rev-vdW-DF2 by 0.30 eV (59%). A second check judged r²SCAN+rVV10's mean errors by pass marks that we fixed beforehand. Its measurements are mostly of small molecules, and its desorptions mostly of weakly bound ones, near 200 K. The 55 free-energy barriers to desorption from metals were 22% off, mostly too high, which passes, but is no better than guessing one value for all (rev-vdW-DF2 was 30% off, mostly too low, and misses). Without Au and Ag r²SCAN+rVV10's error is 32%, which would miss. The 31 on bare oxides and graphite were 18% off, which passes (rev-vdW-DF2 was 29% off, and misses). The 20 prefactors of desorption were 1.5 decades off, mostly too high, which only just passes, but is no better than guessing one value for all. The 16 free-energy barriers to a first reaction on metals were 26% off, mostly too low, which misses (rev-vdW-DF2 was 26% off, mostly too low, and misses). The 14 free-energy barriers to a layer's decomposition on metals were 51% off, mostly too high, which misses, and is no better than guessing one value for all (rev-vdW-DF2 was 50% off, and misses). The worst was four times too high, in a perfect layer that left its fragments no free site, and 3 more layers gave no value. The 10 chances that a precursor reacts at a collision were 4.2 decades off, too high in 8, which misses, and is no better than guessing one value for all (rev-vdW-DF2 was 4.0 decades off, too high in 8, and misses). About half of those references are our estimates from the dose that saturates a face, whereas the calculation is for its best site. The 12 chances that H₂ or CH₄ reacts at a collision with a metal were 1.6 decades off, too high in 12, which passes (rev-vdW-DF2 was 1.0 decades off, too high in 10, and passes). The 43 full layers' densities were 27% off, which misses. On metals the outcome was right for 42 of 43 molecules that react on heating, and 18 of 27 that leave whole, which misses. Another 5 of its slowest cases hadn't ended. No rate was checked for a precursor of Mo, Ru or Hf, on a native oxide, or for any precursor on a layer. The SiO₂ slab isn't in its lowest form. The values here count from the slab as it was prepared, unless they say otherwise.", "definitions": "Energies are electronic ones, in eV, with no zero-point term. A binding energy, a top and a reaction energy count from the surface and the molecule apart, and are negative where they lie lower. A reaction's top is its highest saddle, or what stands in for one, and its products may lie higher still. Its barrier is that top above the whole molecule's bound state, as it's given. No barrier was searched between that state and the gas or a path's start, so the desorption barrier is taken as the binding's size. A reaction's values are those of the site where its path was followed, and its product may lie lower at another. A table of the fastest reaction's rates takes each method's own fastest at each temperature. But on a layer each reaction's way in from the gas was followed too, and gives the top where it's the harder step. A layer's loss counts from the intact layer, with any co-reactant apart. It's that of one of the better-held molecules, so a weaker one may go sooner, and the last ones later. A method that has no value for it is given r²SCAN+rVV10's in the fates. Those and the uptakes are a freshly dosed layer's, before any co-reactant. A star marks what is bound to the surface, and ·H a molecule or ligand that has taken up a hydrogen.", "rates": {"about": "Rates are by transition-state theory, from each named method's energies on r²SCAN+rVV10's structures, with a value for each temperature. The spread is the range of the methods' logarithms. rev-vdW-DF2 and optB88-vdW are close kin, so their agreement shows little. Gases are ideal, with their translation, rigid rotation, symmetry number and spin. Calculated vibrations are r²SCAN+rVV10's harmonic ones, of the whole molecule and of the surface's light atoms that it engages. A small imaginary one counts as real, and any under 50 cm⁻¹ is raised to that. Vibrations from the clean face are r²SCAN+rVV10's harmonic ones for the same sort of state without the inhibitor, so they leave out any entropy that crowding takes. Estimated vibrations come from a rule of ours, which turns a gas's rigid motions into soft vibrations and is fitted to calculated ones, so their prefactors are only typical ones. On 919 calculated states, most of them outside that fit, it misses the free energy's thermal part by 12% on average (about 13-fold in a rate at 280 °C), and by far more with bulky ligands, so it's shifted to match a like calculated state where there is one. Every site is taken to cover 0.2 nm², to match the calculated one, to ignore its neighbours and to trap each molecule that strikes it while it's empty. Desorption follows from that by detailed balance. “At once” marks a constant over kT/h, about 10¹³ s⁻¹, where this theory fails and no spread is given. A reaction's rate is how fast an unreacted site is converted for good, if that were its only reaction. A product can fall back until its by-product leaves, or until a further step uses it up, which is assumed to take a second. Only the time that a site spends unreacted is counted, so a rate can exceed that step's. A reaction with no barrier, whose product lies below the bound molecule, is taken straight from the gas, with no wait as that molecule, so its rate is an upper limit. A layer's group that leaves as a molecule counts as lost only once it's in the gas. An H atom that splits off an arriving molecule on a metal is assumed not to return. The rate includes the wait for a molecule, so it can't exceed the collisions, and methods that all reach that limit may still differ on the barrier. Tunnelling, other conformers and a weakly bound molecule's free gliding are left out, so the spread isn't the whole error. These are single steps on an ideal face, and not rates of growth.", "celsius": [250, 400, 550], "pressures_Pa": {"precursor": 10, "inhibitor": 100}}, "surfaces": {"Ru(10-10)": {"is": "bare Ru(10-10)", "note": "In r²SCAN+rVV10 this slab is slightly lower with weak magnetic moments, which are probably an artefact of the functional.", "work_function_eV": {"r²SCAN+rVV10": 4.86}}, "SiO₂": {"is": "amorphous SiO₂ with 4.1 OH per nm²", "note": "This is one patch of 1.5 nm² of one glass, whose sites differ from each other and from other patches'. It has strained small rings, and hollows about 5 Å deep.", "slab's_band_edges_from_the_vacuum_eV": {"r²SCAN+rVV10": {"highest_filled": -8.15, "lowest_empty": -1.93}, "HSE06-D3(BJ)": {"highest_filled": -9.09, "lowest_empty": -1.75}}}}, "precursor_on_the_clean_surfaces": {"Ru(10-10)": {"cell": "0.92 nm², 64 atoms before the gas, 3×3 k-points and 510 eV", "whole_molecule": {"held_by": "4 bonds between its Mo and the face's Ru and 6 bonds between its Cl and the face's Ru", "shortest_distances_Å": {"its Mo to the face's Ru": 2.68, "its Cl to the face's Ru": 2.34}, "its_most_stretched_bond": "Mo–Cl, by 14%", "bader_charge_of_the_bound_molecule_e": -1.06, "binding_energy_eV": {"r²SCAN+rVV10": -7.35, "rev-vdW-DF2": -6.97, "optB88-vdW": -6.79, "spread": "0.56 eV (8%)"}, "vibrations": "calculated", "desorption": {"log10_prefactor_per_second_at_400_C": 18.8, "log10_rate_constant_per_second": {"r²SCAN+rVV10": [-50.7, -35.2, -25.4], "rev-vdW-DF2": [-47.1, -32.4, -23.1], "optB88-vdW": [-45.3, -31.0, -22.0], "spread": [5.4, 4.2, 3.4]}}}, "fastest_reaction_by_r²SCAN+rVV10_at_400_C": {"equation": "MoCl₅ → MoCl₄* + Cl*", "sort": "scission of its Mo–Cl bond", "lengths_at_its_top_Å": {"Mo–Cl, parting": 3.27}, "bader_charge_of_the_gas's_atoms_at_its_end_e": -1.37, "reaction_energy_eV": {"r²SCAN+rVV10": -8.13, "rev-vdW-DF2": -7.62, "optB88-vdW": -7.4, "spread": "0.73 eV (9%)"}, "vibrations": "calculated", "log10_prefactor_per_second_at_400_C": 12.9}}, "SiO₂": {"cell": "1.45 nm², 101 atoms before the gas, 1×1 k-points and 540 eV", "whole_molecule": {"held_by": "1 bond between its Mo and the face's O and 1 hydrogen bond between its Cl and the face's H", "shortest_distances_Å": {"its Mo to the face's O": 2.28, "its Cl to the face's H": 2.11}, "bader_charge_of_the_bound_molecule_e": -0.04, "binding_energy_eV": {"r²SCAN+rVV10": -1.08, "rev-vdW-DF2": -0.9, "optB88-vdW": -1.18, "HSE06-D3(BJ)": -1.15, "spread": "0.28 eV (26%)"}, "vibrations": "calculated", "desorption": {"log10_prefactor_per_second_at_400_C": 17.6, "log10_rate_constant_per_second": {"r²SCAN+rVV10": [8.3, 10.4, 11.7], "rev-vdW-DF2": [10.0, 11.7, 12.8], "optB88-vdW": [7.4, 9.7, 11.1], "HSE06-D3(BJ)": [7.6, 9.9, 11.3], "spread": [2.6, 2.0, 1.7]}}}, "fastest_reaction_by_r²SCAN+rVV10_at_400_C": {"equation": "O–H* + MoCl₅ → O–MoCl₄* + HCl", "doubts": ["Some of these results are doubtful; see the notes after them."], "sort": "exchange of its Cl with the face's O–H", "lengths_at_its_top_Å": {"O–H, parting": 1.83, "H–Cl, forming": 1.31, "Mo–O, forming": 1.96}, "reaction_energy_with_the_by_product_in_the_gas_eV": {"r²SCAN+rVV10": -0.2, "rev-vdW-DF2": -0.15, "optB88-vdW": -0.4, "HSE06-D3(BJ)": -0.35, "spread": "0.25 eV (125%)"}, "the_same_with_the_product_settled_to_a_lower_form_which_the_rates_do_not_use_eV": {"r²SCAN+rVV10": -0.67, "rev-vdW-DF2": -0.5, "optB88-vdW": -0.65, "HSE06-D3(BJ)": -0.72, "spread": "0.22 eV (33%)"}, "desorption_barrier_of_the_by_product_eV": {"r²SCAN+rVV10": 0.34, "rev-vdW-DF2": 0.31, "optB88-vdW": 0.4, "HSE06-D3(BJ)": 0.37, "spread": "0.09 eV (26%)"}, "vibrations": "calculated", "log10_prefactor_per_second_at_400_C": 13.3, "notes_on_the_results": {"doubts": ["Another proposed path, which might be lower, came to nothing in DFT."]}}, "other_reactions": [{"equation": "MoCl₅ → MoCl₄* + Cl*", "no_result": "DFT followed it, but its top, its product or its rate was unsound, so its values are left out. As calculated it wasn't clearly faster than those that are given, though it might be."}]}}, "inhibitor_on_the_clean_surfaces": {"Ru(10-10)": {"cell": "0.92 nm², 64 atoms before the gas, 3×3 k-points and 510 eV", "whole_molecule": {"held_by": "2 bonds between its S and the face's Ru", "shortest_distances_Å": {"its S to the face's Ru": 2.3}, "bader_charge_of_the_bound_molecule_e": -0.03, "binding_energy_eV": {"r²SCAN+rVV10": -2.3, "rev-vdW-DF2": -2.08, "optB88-vdW": -2.04, "spread": "0.26 eV (11%)"}, "vibrations": "calculated", "desorption": {"log10_prefactor_per_second_at_400_C": 18.1, "log10_rate_constant_per_second": {"r²SCAN+rVV10": [-3.3, 1.5, 4.5], "rev-vdW-DF2": [-1.2, 3.1, 5.8], "optB88-vdW": [-0.8, 3.4, 6.1], "spread": [2.5, 1.9, 1.6]}}}, "fastest_reaction_by_r²SCAN+rVV10_at_400_C": {"equation": "BuSH → SBu* + H*, by S–H scission", "doubts": ["Some of these results are doubtful; see the notes after them."], "sort": "scission of its S–H bond", "bader_charge_of_the_gas's_atoms_at_its_end_e": -0.54, "vibrations": "calculated", "notes_on_the_results": {"doubts": ["No barrier was found on the path to its product, so its rate is an upper limit."]}}, "other_reactions": [{"equation": "BuSH → C₄H₉S* + H*, by C–H scission"}]}, "SiO₂": {"cell": "1.45 nm², 101 atoms before the gas, 1×1 k-points and 540 eV", "whole_molecule": {"held_by": "2 hydrogen bonds between its S and the face's H", "shortest_distances_Å": {"its S to the face's H": 2.17}, "bader_charge_of_the_bound_molecule_e": 0.09, "binding_energy_eV": {"r²SCAN+rVV10": -0.94, "rev-vdW-DF2": -0.9, "optB88-vdW": -1.14, "HSE06-D3(BJ)": -1.03, "ωB97M-V": -0.94, "spread": "0.24 eV (26%)"}, "vibrations": "calculated", "desorption": {"log10_prefactor_per_second_at_400_C": 17.2, "log10_rate_constant_per_second": {"r²SCAN+rVV10": [9.5, 11.2, 12.3], "rev-vdW-DF2": [9.9, 11.6, 12.6], "optB88-vdW": [7.5, 9.7, 11.1], "HSE06-D3(BJ)": [8.6, 10.6, 11.8], "ωB97M-V": [9.5, 11.3, 12.3], "spread": [2.4, 1.9, 1.5]}}}, "fastest_reaction_by_r²SCAN+rVV10_at_400_C": {"equation": "OH* + BuSH → SBu* + H₂O", "sort": "condensation of its S–H with the face's O–H group", "lengths_at_its_top_Å": {"S–H, parting": 1.68, "Si–O, parting": 1.74, "H–O, forming": 1.16, "Si–S, forming": 2.47}, "desorption_barrier_of_the_by_product_eV": {"r²SCAN+rVV10": 0.2, "rev-vdW-DF2": 0.06, "optB88-vdW": 0.13, "HSE06-D3(BJ)": 0.06, "ωB97M-V": 0.17, "spread": "0.14 eV (70%)"}, "vibrations": "calculated", "log10_prefactor_per_second_at_400_C": 11.9}, "other_reactions": [{"equation": "BuSH → SBu* + H*, by S–H scission, opening one of the face's Si–O bonds", "notes_on_the_results": {"doubts": ["At 400 °C its product mostly falls back.", "A path with a saddle 0.12 eV lower was passed over, for its poorer product or its other stages."]}}]}}, "inhibitor_layers": {"Ru(10-10)": {"form": "a layer of C₄H₉S from BuSH, held by S–Ru bonds (BuSH → C₄H₉S* + ½ H₂)", "doubts": ["Some of these results are doubtful; see the notes after them."], "molecules_in_the_cell": 6, "molecules_per_nm2": 6.5, "height_Å": 7.5, "bonds_to_the_face": {"S–Ru": {"for_each_molecule": 3.0, "mean_Å": 2.38}}, "share_of_the_face_hidden_from_above": 1.0, "widest_opening_from_above_Å": 0.1, "widest_opening_with_one_missing_Å": 1.0, "energy_of_adding_the_first_eV": {"r²SCAN+rVV10": -2.8, "rev-vdW-DF2": -2.6, "optB88-vdW": -2.61, "spread": "0.20 eV (7%)"}, "loss_by_heat": {"equation": "C₄H₉S* → C₄H₉* + S*", "doubts": ["Some of these results are doubtful; see the notes after them."], "reaction_energy_eV": {"r²SCAN+rVV10": 0.09, "rev-vdW-DF2": 0.07, "optB88-vdW": 0.07, "spread": "0.02 eV"}, "vibrations": "calculated and estimated", "log10_rate_of_crossing_its_top_per_molecule_per_second": {"r²SCAN+rVV10": [6.3, 8.0, 9.1], "rev-vdW-DF2": [7.3, 8.8, 9.7], "optB88-vdW": [7.8, 9.2, 10.0], "spread": [1.5, 1.2, 0.9]}, "notes_on_the_results": {"doubts": ["By r²SCAN+rVV10 at 400 °C its product mostly falls back, so its rate of crossing is an upper limit on its decomposing by this path.", "A stretch of its way has no located saddle, and a higher one may lie there.", "One of its bonds parts where no saddle was located, so its saddle is that of another stage.", "In C₄H₉S* → C₄H₉* + S* nothing was followed to the gas. Its products lie where the path ended, which may be far above their lowest places. So the molecule may decompose nearly as fast as it crosses that top.", "The layer is crowded, in that its weakest molecule gains 1.6 eV less than a lone one in r²SCAN+rVV10. Any one molecule's loss can relieve that, so a fast loss may only thin the layer."]}}, "notes_on_the_results": {"doubts": ["The single point of the cell with 4 molecules lies 0.16 eV below its relaxation's last energy, so the two are in unlike electronic states.", "The program warned of the layer with a hole (unconfirmed state)."]}}, "SiO₂": {"form": "a layer of C₄H₉S from BuSH, held by S–Si bonds, in place of some of the face's OH (BuSH + OH* → C₄H₉S* + H₂O)", "molecules_in_the_cell": 5, "molecules_per_nm2": 3.4, "height_Å": 3.5, "bonds_to_the_face": {"S–Si": {"for_each_molecule": 1.0, "mean_Å": 2.11}}, "share_of_the_face_hidden_from_above": 0.94, "widest_opening_from_above_Å": 1.6, "widest_opening_with_one_missing_Å": 2.4, "face's_protons_left_in_the_cell": {"O–H": 1}, "energy_of_adding_the_first_eV": {"r²SCAN+rVV10": 0.24, "rev-vdW-DF2": 0.19, "optB88-vdW": 0.06, "HSE06-D3(BJ)": 0.06, "ωB97M-V": 0.2, "spread": "0.18 eV (75%)"}, "notes_on_the_results": {"doubts": ["By r²SCAN+rVV10 this form wouldn't be taken up in 100 s at 100 Pa and then stay for a second, between 100 and 300 °C, so the layer may not form.", "At 200 °C, with the inhibitor at 100 Pa and what it gives off at 0.1 Pa, this layer's free energy is about 1.7 eV a cell above that of the clean face, by r²SCAN+rVV10 and a lone molecule's thermal terms. So it would fill only with more of the inhibitor, or less of that gas."]}}}, "precursor_on_a_full_layer": {"Ru(10-10)": {"note": "These take the layer as given, though r²SCAN+rVV10 doesn't show it to stay at 250 or 400 or 550 °C.", "cell": "0.92 nm², with 148 atoms in the slab and its layer, 3×3 k-points and a cutoff of 510 eV", "doubts": ["Some of these results are doubtful; see the notes after them."], "whole_molecule": {"held_by": "the charge that it has traded with the surface, with no bond or hydrogen bond, going by distances", "shortest_distances_Å": {"its Cl to an inhibitor's H": 2.74}, "height_of_its_Mo_above_the_undisturbed_layer's_highest_heavy_atom_Å": 3.2, "bader_charge_of_the_bound_molecule_e": -0.54, "binding_energy_eV": {"r²SCAN+rVV10": -1.1, "rev-vdW-DF2": -0.84, "optB88-vdW": -0.95, "spread": "0.26 eV (24%)"}, "vibrations": "estimated", "desorption": {"log10_prefactor_per_second_at_400_C": 16.8, "log10_rate_constant_per_second": {"r²SCAN+rVV10": [7.6, 9.7, 11.0], "rev-vdW-DF2": [10.1, 11.6, 12.5], "optB88-vdW": [9.1, 10.8, 11.9], "spread": [2.5, 1.9, 1.5]}}}, "notes_on_the_results": {"doubts": ["The bound precursor is partly or wholly an ion, with no bond to the face or the layer. Such ions repel, so this binding holds only for about one to a cell, and doesn't show that they would fill the sites. No hybrid checked that transfer of charge, which semilocal functionals tend to overstate."]}}, "SiO₂": "It wasn't calculated, since this layer isn't shown to stay at any of these temperatures, by any of the methods."}, "precursor_on_a_layer_with_one_molecule_missing": {"Ru(10-10)": {"note": "These take the layer as given, though r²SCAN+rVV10 doesn't show it to stay at 250 or 400 or 550 °C.", "cell": "0.92 nm², with 134 atoms in the slab and its layer, 3×3 k-points and a cutoff of 510 eV", "doubts": ["Some of these results are doubtful; see the notes after them."], "whole_molecule": {"held_by": "the charge that it has traded with the surface, with no bond or hydrogen bond, going by distances", "shortest_distances_Å": {"its Mo to an inhibitor's H": 3.16}, "height_of_its_Mo_above_the_undisturbed_layer's_highest_heavy_atom_Å": 2.2, "bader_charge_of_the_bound_molecule_e": -0.53, "binding_energy_eV": {"r²SCAN+rVV10": -1.44, "rev-vdW-DF2": -1.2, "optB88-vdW": -1.44, "spread": "0.24 eV (17%)"}, "vibrations": "estimated", "desorption": {"log10_prefactor_per_second_at_400_C": 16.8, "log10_rate_constant_per_second": {"r²SCAN+rVV10": [4.3, 7.1, 8.9], "rev-vdW-DF2": [6.7, 9.0, 10.4], "optB88-vdW": [4.3, 7.1, 8.9], "spread": [2.4, 1.9, 1.5]}}}, "notes_on_the_results": {"doubts": ["The bound precursor is partly or wholly an ion, with no bond to the face or the layer. Such ions repel, so this binding holds only for about one to a cell, and doesn't show that they would fill the sites. No hybrid checked that transfer of charge, which semilocal functionals tend to overstate.", "The search met a form of the layer that lies 0.36 eV below the one that it was given, and its energies count from that."]}}, "SiO₂": "It wasn't calculated, since this layer isn't shown to stay at any of these temperatures, by any of the methods."}, "comparison": {"about": "These are calculated steps on ideal slabs, and no forecast of whether or where a film grows, even where the methods agree. A rule that we built on such steps called 22 of 50 published cases of selective deposition rightly (44%), where always saying “no selectivity” gets 25. What follows comes from the same states as the rates above. The precursor's uptake is how often an empty site gains it for at least a second. Where the bound molecule stays that long, every collision is assumed to count, less any that a calculated saddle before that state turns back. Otherwise it's the collisions times the chance of its likeliest reaction that leaves its central atom there. It has a range where a product can fall back or carry that atom off, or where the whole molecule, if it ignored its neighbours, would fill most sites but leaves within a second, as the further step that uses that state up takes a second or no time. Where r²SCAN+rVV10 has a by-product leave within that second, its calculated exit is the further step, and gives no range. By our own criterion the inhibitor stays where a lone molecule takes the layer's form within 100 s at 100 Pa, and then can't return to the gas within a second. A form that loses an H to a metal, or an acidic one to a bare metallic nitride's N or a metal's adsorbed O (whose hop to the metal is assumed), stays instead unless it's over 0.2 eV uphill in free energy, with that H adsorbed or gone as H₂ at 0.1 Pa, and always where we lack the H's energy. The layer is then taken to be complete, unless heat removes one of its molecules, or takes one over the top of a scission on a metal (other than a β hydrogen's), within a second, which may only thin it, and the precursor then has no rate. Nor has it where a form that wouldn't last crosses such a top, or loses one of two fragments other than H, sooner than it returns to the gas. Otherwise, where no form stays the surface is taken to be clean, though a few molecules may still break there, and where only another form does, whose layer wasn't calculated, the precursor has no rate. A layer is full by our own cut-off on what a further molecule gains, and a missing molecule's site is as it was before the inhibitor came. Further bonds, cross-links and reactions of a molecule's leftover ligands are left out, and only a few sorts of loss were searched. A form that has given off a by-product is assumed not to return, though on a hydroxylated oxide it might, by taking a neighbouring OH's proton.", "the_inhibitor's_fate": {"Ru(10-10)": {"r²SCAN+rVV10": ["thins or decomposes", "thins or decomposes", "thins or decomposes"], "rev-vdW-DF2": ["thins or decomposes", "thins or decomposes", "thins or decomposes"], "optB88-vdW": ["thins or decomposes", "thins or decomposes", "thins or decomposes"]}, "SiO₂": {"r²SCAN+rVV10": ["reacts too slowly to stay", "reacts too slowly to stay", "reacts too slowly to stay"], "rev-vdW-DF2": ["reacts too slowly to stay", "reacts too slowly to stay", "reacts too slowly to stay"], "optB88-vdW": ["reacts too slowly to stay", "reacts too slowly to stay", "reacts too slowly to stay"], "HSE06-D3(BJ)": ["reacts too slowly to stay", "reacts too slowly to stay", "reacts too slowly to stay"], "ωB97M-V": ["reacts too slowly to stay", "reacts too slowly to stay", "reacts too slowly to stay"]}}, "log10_of_the_precursor's_uptake_on_Ru(10-10)_over_that_on_SiO₂": {"without the inhibitor": {"r²SCAN+rVV10": [1.0, 1.8, 2.2], "rev-vdW-DF2": [2.0, 2.5, 2.8], "optB88-vdW": [0.0, 0.4, 1.0], "spread": [2.0, 2.1, 1.8]}}, "at_400_C": {"the inhibitor": "By r²SCAN+rVV10, on Ru(10-10) the inhibitor thins or decomposes, and on SiO₂ it reacts too slowly to stay. On Ru(10-10) heat breaks up a better-held molecule of the layer in very roughly 10^-8 s (C₄H₉S* → C₄H₉* + S*, +0.1 eV), though its fragments may rejoin. What that leaves can differ from the calculated gap.", "without the inhibitor": "By r²SCAN+rVV10, on Ru(10-10) the precursor binds by 7.4 eV and stays, and is assumed to be taken up at every collision, which is an upper limit, as any barrier on its way in is left out. On SiO₂ the precursor is taken up by reacting (O–H* + MoCl₅ → O–MoCl₄* + HCl), at about 10^2 s⁻¹. On SiO₂ that reaction may have an easier way than the one that is given, so the rate may be too low. Its calculated uptake is at least tenfold faster on Ru(10-10) by r²SCAN+rVV10 and rev-vdW-DF2, but within tenfold on the two by optB88-vdW. It's over 1 s⁻¹ on both by all 3 methods."}}, "run_times": {"about": "Measured hours of all the calculations that this pair draws on, most of which other records share. A card is a GPU.", "programs": ["dft", "dft", "PET-MAD-S 1.6.0", "dft-python", "simple-dftd3 1.7"], "r²SCAN+rVV10": {"core_hours": 3621.63}, "rev-vdW-DF2": {"core_hours": 121.6}, "optB88-vdW": {"core_hours": 140.65}, "HSE06-D3(BJ)": {"core_hours": 1.54, "card_hours": 0.15}, "ωB97M-V": {"core_hours": 0.53, "card_hours": 0.15}, "searches, and other runs": {"core_hours": 365.54, "card_hours": 0.18}}}